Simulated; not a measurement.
{"property": "adsorption energy", "adsorbate": "NH3", "adsorbate_name": "ammonia", "adsorbate_formula": "H3N", "surface": "bare Pt(111)", "series": ["Adsorption of the hydrides of C, N, O and F on bare Pt(111), changing the element", "Adsorption of NHx on bare Pt(111), changing the number of H", "Adsorption of NH3 on the close-packed faces of bare metals, changing the metal"], "definition": "The energy of the slab with one adsorbate, less those of the relaxed clean slab and the free adsorbate, so that a negative one means binding. It has no zero-point, thermal or spin–orbit term.", "method": "Plane-wave PAW DFT, with a dipole correction and Gaussian smearing of 0.2 eV, extrapolated to none. r²SCAN+rVV10 relaxed the slabs at a cutoff of 570 eV with a Γ-centred 3×3 mesh. rev-vdW-DF2, vdW-DF2 and RPBE each relaxed the lowest structure and its references again, with no search of its own (so a looser form may be lower in it) and with the slab scaled to its own lattice, at 510 eV (570 for vdW-DF2). The free adsorbate is in a box, at Γ with 0.01 eV of smearing. The DFT code's cutoffs are the middle of a smooth edge, and its single points have its search for lower electronic states. The slab's runs have no spin.", "slab": "The slab was cut from the bulk crystal, with 4 atomic layers. The lowest 2 are held at the bulk's places. Its cell has 64 Pt, and one adsorbate on one side, which is 0.94 per nm².", "search": "The learned potential PET-MAD with D3 and another learned potential proposed poses from 208 starts and 48 further moves. DFT took a few steps in 3 trials, and went on to relax 2. The search was for the whole molecule, and didn't look for its reactions, whose products may lie much lower. Starts were put in contact, so a barrier may lie between the gas and a structure here.", "known_errors": "Against 16 measured energies of NH₃ and small organic molecules on Cu, Ag, Au and Pt, r²SCAN+rVV10 failed our check. It missed them by 0.22 eV on average (31% of their mean), always binding too strongly, and changes between like cases by 0.22 eV (42%). The other methods' errors in the energies were 11% in rev-vdW-DF2, 34% in vdW-DF2 and 55% in RPBE (4 cases). Against the RPA on its own structures, on Cu, Ru, Mo and TiN, r²SCAN+rVV10 bound molecules more strongly by 0.42 eV on average (44%, in 38 cases), and atoms and radicals by 0.45 eV (12%, in 17). rev-vdW-DF2 did so by 21% and 13%. In 70 random cases, two searches that were at least as thorough as this one differed by over 0.05 eV in five (by up to 1.2 eV, or about 50%), and in a sixth only one of them found a minimum with the molecule whole. So a lower structure is missed in a few per cent or more. In 25 cases, 1.3 to 2 times the area moved the energy by 0.02 eV on average (1%), and 0.19 at most. On ten metallic faces two more held layers moved CO's and O's energies by 0.06 eV on average (2%), and by 0.13 at most.", "notes": ["The energies here count from the unsheared slab, with the crystal's own stacking."], "adsorption_energy_eV": {"r²SCAN+rVV10": -1.31, "rev-vdW-DF2": -1.16, "vdW-DF2": -0.87, "RPBE": -0.65}, "agreement": "The 4 functionals agree on the sign. They span 0.66 eV, or 50% of r²SCAN+rVV10's value.", "log10_of_the_desorption_rate_per_s": {"about": "Only an estimate, which takes the binding energy for the barrier. Its prefactor of 1e15 per second is assumed, and could be off by two or three powers of ten. Each 0.1 eV of error in the energy is about another, and r²SCAN+rVV10 mostly binds too strongly, so the true rate is probably higher, and may lie outside the range. A reaction may come first.", "150 °C": {"r²SCAN+rVV10": -1, "range_over_the_functionals": [-1, 7]}, "300 °C": {"r²SCAN+rVV10": 3, "range_over_the_functionals": [3, 9]}}, "in_r²SCAN+rVV10": {"geometry": {"about": "A bond here is a distance within 0.4 Å of the sum of two covalent radii, or 0.3 Å with H.", "binding": "Its N is bonded to 1 Pt of the surface.", "bonds_to_the_surface": {"adsorbate N (which had bonds to 3 H) to surface Pt": {"ang": [2.1], "bond_index_ICOBI": [0.39]}}, "height_of_its_lowest_N_over_the_outermost_Pt_ang": 2.18, "its_most_changed_bonds_free_and_adsorbed_ang": {"N–H": [[1.013, 1.016], [1.013, 1.016], [1.013, 1.016]]}, "angles_free_and_adsorbed_deg": {"at its bonded N": [[106.4, 106.5, 106.5], [109.7, 109.7, 109.7]]}, "largest_move_in_the_slab_but_for_H_ang": {"Pt": 0.09}, "shortest_distance_to_its_periodic_images_ang": 9.45}, "parts_of_the_energy_eV": {"straining_the_slab": 0.05, "straining_the_adsorbate": 0.02, "joining_the_two_in_those_shapes": -1.38}, "rVV10's_term_within_the_whole_eV": -0.2, "bader_charges_e": {"net_on_the_adsorbate's_atoms": 0.27, "at_its_closest_bonds_before_and_after": {"adsorbate N (which had bonds to 3 H)": [-1.05, -1.02], "surface Pt": [-0.05, 0.14]}}, "dipole_of_the_free_adsorbate_debye": 1.5, "work_function_clean_and_covered_eV": [5.82, 4.74], "d_band_centre_of_the_clean_site_from_the_fermi_level_eV": {"Pt": -2.36}, "vibrations": {"about": "Harmonic and unscaled. The slab is fixed. Modes against the surface are rough, and those under 100 cm⁻¹ aren't listed.", "free_per_cm": [3594, 3594, 3467, 1668, 1667, 1039], "adsorbed_per_cm": [3544, 3543, 3417, 1621, 1621, 1201, 711, 711, 399, 115, 115], "change_of_zero_point_energy_on_adsorption_eV": 0.12}, "structure": {"about": "In Å, from the slab's nearest atom, with z along the outward normal.", "cell_ang": [[11.102, 0.0, 0.0], [-5.551, 9.615, 0.0], [0.0, 0.0, 24.0]], "adsorbate": ["N 0.00 0.00 2.10", "H -0.86 0.42 2.43", "H 0.07 -0.96 2.43", "H 0.79 0.54 2.43"], "nearest_atoms_of_the_slab": ["Pt 0.00 0.00 0.00", "Pt -2.80 0.00 -0.10", "Pt 1.40 -2.43 -0.10", "Pt 1.40 2.43 -0.10", "Pt -1.40 -2.43 -0.10", "Pt -1.40 2.43 -0.10", "Pt 2.80 0.00 -0.10", "Pt -4.17 2.40 -0.09", "Pt 0.00 -4.81 -0.09", "Pt 4.17 2.40 -0.09"]}}, "as_the_other_functionals_relaxed_it": {"rev-vdW-DF2": {"lattice_longer_by_percent": 0.7, "bond_from_its_N_to_Pt_ang": 2.12}, "vdW-DF2": {"lattice_longer_by_percent": 4.9, "bond_from_its_N_to_Pt_ang": 2.21}, "RPBE": {"lattice_longer_by_percent": 1.7, "bond_from_its_N_to_Pt_ang": 2.16}}, "orbital_levels_from_the_vacuum_eV": {"about": "An empty level within 1.2 eV of the vacuum is left out.", "r²SCAN+rVV10": {"free_adsorbate": {"highest_filled": -6.49}}}, "runs_below": "They are those on the slab with its adsorbate, and any that ran out of memory. The references' had like inputs, and are left out with their warnings. The first steps were stopped after six on purpose, which the DFT code can call a failure.", "run_times": ["relaxations with a learned potential, and not DFT (68 atoms): 12 s on one shared H100.", "search for poses with the learned potential PET-MAD-S 1.6.0 and D3 (68 atoms): 636 s on 16 vCPUs (AMD EPYC).", "r²SCAN+rVV10 first steps from several poses in the DFT code (68 atoms): 1,055 s on 8 vCPUs (Intel Xeon).", "r²SCAN+rVV10 relaxation (68 atoms): 1,055 s on 8 vCPUs (AMD EPYC).", "r²SCAN+rVV10 forces at displaced structures, for vibrations, in the DFT code (68 atoms): 3,295 s on 8 vCPUs (AMD EPYC).", "r²SCAN+rVV10 single point (68 atoms): 839 s on 8 vCPUs (AMD EPYC).", "rev-vdW-DF2 relaxation (68 atoms): 413 s on 8 vCPUs (AMD EPYC).", "rev-vdW-DF2 single point (68 atoms): 151 s on 8 vCPUs (AMD EPYC).", "vdW-DF2 relaxation (68 atoms): 274 s on 8 vCPUs (AMD EPYC).", "vdW-DF2 single point (68 atoms): 133 s on 8 vCPUs (AMD EPYC).", "RPBE relaxation (68 atoms): 237 s on 8 vCPUs (AMD EPYC).", "RPBE single point (68 atoms): 150 s on 8 vCPUs (AMD EPYC)."]}